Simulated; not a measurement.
{"formula": "Rb2BiPuTe4", "space_group": "P2/m", "property": "magnetic ground state among collinear orders", "method": {"name": "r²SCAN+rVV10", "program": "dft", "known_error": "On compounds of Ce, Yb and the actinides in our tests, it told rightly whether a magnet has a net moment or is an antiferromagnet in 29 of 41, and gave moments to 30 of 43 that have no magnetic order."}, "notes": ["The moments are spins alone, and a site's is that within a sphere whose radius is about 0.4 of its atom's shortest bond.", "A label such as Te1 counts that element's sites, in the structure's order.", "The values with spin–orbit coupling rest on a further run, with no atom moved and the spins started along c. All the others leave it out. A small change in an actinide's spin doesn't show that the coupling matters little.", "A partly filled 5f shell has several states in r²SCAN, and a calculation can end in one that is up to 0.1 eV per atom above the lowest, with another gap and another ranking of the magnetic orders.", "The moments on plutonium are the spins alone, without the orbital moment, which opposes the spin and is usually as large or larger. The real moments on plutonium, and their order, may be quite different, or they may vanish. With five 5f electrons plutonium's real moment is about 1 μB at most, and with six it is zero, so a larger spin here doesn't mean a larger real moment.", "With moments on an open 5f shell, the gap in r²SCAN+rVV10 was typically one to two thirds of HSE06's in our tests, both without spin–orbit coupling, which may narrow them."], "caution": "Some of these results are doubtful; see the notes after them.", "structure": {"cell": {"a": 7.947, "b": 4.614, "c": 8.813, "beta": 107.62}, "sites": [["Rb", "1a", 0, 0, 0], ["Rb", "1e", 0.5, 0.5, 0], ["Bi", "1f", 0, 0.5, 0.5], ["Pu", "1g", 0.5, 0, 0.5], ["Te", "2m", 0.2353, 0, 0.7046], ["Te", "2n", 0.2662, 0.5, 0.2956]], "relaxed_in": "r²SCAN+rVV10", "starting_structure": "a calculated one from the Alexandria database"}, "values": {"magnetic_order": "antiferromagnetic", "net_moment_μB_per_formula_unit": 0.0, "site_moments_μB": {"Pu": [4.97, -4.97], "Te1": [0.03, -0.03], "Te2": [0.05, -0.05]}, "with_spin_orbit": {"sizes_of_spin_moments_μB": {"Pu": 4.78}}, "without_it_on_the_same_k_points": {"sizes_of_spin_moments_μB": {"Pu": 4.97}}}, "ground_state": {"method": "r²SCAN+rVV10", "program": "dft", "energy_above_hull_meV_per_atom": 2}, "notes_on_the_results": {"notes": ["By their coarse meshes of k-points, the list's energies can be several meV off.", "Spins are parallel out to 4.61 Å, and opposed in all of the Pu–Pu pairs at 7.95 Å and in none at 8.81 Å. The spins form alternating (100) layers, 7.6 Å apart.", "This is the lowest state found from nine collinear starts. The list's distances and energies, per Pu, are from rougher runs with fewer k-points, on the structure relaxed from parallel spins. With the full k-points, and relaxed only where that promised a gain, this state lies 1.2 meV per Pu below parallel spins. Relaxing this order promised next to no gain, so its structure is the one to which the parallel start relaxed. The list leaves out further states, from +11.4 up."]}}